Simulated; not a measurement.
{"material": "amorphous As₄₄Ge₂₂Se₃₄", "family": "infrared chalcogenide glasses", "design": {"base": "As", "second": "Ge", "second_percent": 22, "third": "Se", "third_percent": 34, "fourth": null, "fourth_percent": 0}, "nominal_atomic_percent": {"As": 44.0, "Ge": 22.0, "Se": 34.0}, "method": "A learned potential (a NEP) cooled 6 melts of about 100 atoms (starting temperature 1200 K) at 0.7 K/ps, under 0.3 GPa, and another, PET-MAD, annealed them. r²SCAN+rVV10 then relaxed each glass's atoms and volume at 0 K. The melts were cooled under a load, which was chosen to bring six trial glasses near their measured densities. So fast a quench leaves more disorder than a real glass has, and the composition may really crystallise or unmix. VASP then calculated the cells in r²SCAN+rVV10 at one k-point, without spin. A cell counts as relaxed if no force is over 0.15 eV/Å. A learned potential proposes how the ions follow a strain or a field, and directions in which it slides are pinned. That can leave one cell's modulus a fifth too high. The moduli are Voigt's averages, an upper bound. Neighbours are counted within 0.4 Å of the sum of their covalent radii but not across four-membered rings, and their means are over the atoms. The mean bond length averages each kind of bond's median. The formation energy is from the elements' crystals and molecules, whose runs had their own cutoff and k-meshes, with no correction. The electrons' responses are plain r²SCAN's. The spectrum is of independent electrons on a finer mesh, with the empty bands raised by HSE06's shift. Tauc's line is fitted where α is 100,000 to 400,000 per cm. The index is at 1550 nm, from that spectrum alone. The index leaves out the defects' absorption, below the Tauc gap or under 0.25 eV in r²SCAN. A nearly gapless cell's index can be a fifth from the others'.", "check_against_measurements": {"summary": "Against measurements on chalcogenide films and glasses, this method's mean error, and its root-mean-square error in a change, were: density 3% low and 4% (32 cases, and 1 with no value); Young's modulus 14% low and 20% (32 cases); index 7% high and 11% (18 cases); dielectric constant κ 4% high and 24% (8 cases, and 2 with no value); Tauc gap 22% low and 29% (27 cases). Over amorphous materials of all sorts, they were 1% high and 2% for 50 bond lengths, and 1% high and 13% for 53 coordination numbers. Between like materials the Tauc gap did no better than predicting no change. There were too few cases to judge dielectric constant κ. No formation energy or thermal conductivity was compared.", "properties": {"density": {"bar": "met", "least_change_taken_as_resolved": "10%"}, "Young's modulus": {"bar": "missed, with an error in a change of 20%, against a bar of 13% and 44% for predicting no change", "least_change_taken_as_resolved": "22%"}, "refractive index": {"bar": "missed, with an error in a change of 11%, against a bar of 3.5% and 22% for predicting no change", "least_change_taken_as_resolved": "13%"}, "mean bond length": {"bar": "missed, with an error in a change of 2.7% among films, against a bar of 2% and 22% for predicting no change", "least_change_taken_as_resolved": "4%"}, "mean coordination number": {"bar": "missed, with an error in a change of 13% (15% among films), against a bar of 10% and 69% for predicting no change", "least_change_taken_as_resolved": "17%"}}, "failed": {"Tauc gap, between like materials": "an error in a change of 29%, against a bar of 9% and 24% for predicting no change"}}, "remarks": ["Tauc's line is fitted to the cells' mean r²SCAN spectrum of independent electrons, raised by that much, where α is 100,000 to 400,000 cm⁻¹."], "caution": "Some of these results are doubtful; see the notes after them.", "density_g_per_cm3": {"mean": 4.578, "standard_error": 0.057, "cells": 6}, "youngs_modulus_gpa": {"mean": 25.025, "standard_error": 1.603, "cells": 6}, "refractive_index": {"mean": 3.295, "standard_error": 0.047, "cells": 4}, "static_dielectric_constant": {"mean": 13.245, "standard_error": 0.701, "cells": 2}, "tauc_gap_ev": {"mean": 1.081, "standard_error": 0.057, "cells": 4}, "mean_coordination": {"mean": 2.877, "standard_error": 0.008, "cells": 6}, "mean_bond_length_angstrom": {"mean": 2.446, "standard_error": 0.001, "cells": 6}, "formation_energy_ev_per_atom": {"mean": -0.032, "standard_error": 0.006, "cells": 6}, "reuss_lower_bound_on_youngs_modulus_gpa": 22.946, "neighbours": {"As": {"As": {"number": 1.871, "median_distance_angstrom": 2.493}, "Ge": {"number": 0.689, "median_distance_angstrom": 2.48}, "Se": {"number": 0.447, "median_distance_angstrom": 2.42}}, "Ge": {"As": {"number": 1.379, "median_distance_angstrom": 2.48}, "Ge": {"number": 0.212, "median_distance_angstrom": 2.505}, "Se": {"number": 2.288, "median_distance_angstrom": 2.396}}, "Se": {"As": {"number": 0.578, "median_distance_angstrom": 2.42}, "Ge": {"number": 1.48, "median_distance_angstrom": 2.396}}}, "spectrum": {"note": "Near and below the gap it includes the defect states that so fast a quench leaves.", "photon_energy_ev": [0.1, 0.6, 1.1, 1.6, 2.1, 2.6, 3.1, 3.6, 4.1], "epsilon_2": [0.0, 0.318, 1.108, 2.912, 5.113, 7.622, 9.14, 10.572, 11.204]}, "notes_on_the_results": {"remarks": ["Cell 2 gave no response to a field. Its Born charges missed their sum rule by over 0.1 e an atom, as a stalled run's can, and it is left out.", "Cell 3 gave no response to a field. Its ε∞ was very uneven or far too large, as a level in the gap can make it, and is left out.", "Cell 1's response to a field is kept, but is doubtful. Its gap in r²SCAN is under 0.25 eV on the spectrum's finer mesh, and defect levels often inflate such a cell's ε∞, which here is 9.7.", "Where a cell's gap on that mesh is over 0.25 eV, ε∞ is 9.5.", "HSE06's highest filled and lowest empty levels at Γ, which may be a defect's, lie 0.71, 0.75, 1.14, 0.95 eV apart in the cells. It puts the six levels on each side of the gap 0.41 eV further apart, on average, than r²SCAN does.", "The cells' own indices are 3.255, 3.252, 3.433, 3.237, and those cells' mean density is 4.588 g/cm³."]}, "run_times": ["melt and quench on a learned NEP in LAMMPS, and an anneal on PET-MAD-S 1.6, 6 runs (100 atoms): 823 to 996 s each on 4 vCPUs (AMD EPYC, Intel Xeon).", "r²SCAN+rVV10 relaxation in VASP, 6 runs (100 atoms): 412 to 1,402 s each on 16 vCPUs (AMD EPYC, Intel Xeon).", "r²SCAN response to a field in VASP, 4 runs (100 atoms): 1,516 to 4,083 s each on 16 vCPUs (AMD EPYC, Intel Xeon).", "r²SCAN+rVV10 force constants in VASP, 3 runs (100 atoms): 419 to 675 s each on 16 vCPUs (AMD EPYC, Intel Xeon).", "r²SCAN+rVV10 elastic constants in VASP, 6 runs (100 atoms): 637 to 1,459 s each on 16 vCPUs (AMD EPYC).", "HSE06 levels in VASP, 4 runs (100 atoms): 131 to 210 s each on 16 vCPUs (AMD EPYC, Intel Xeon).", "r²SCAN optical spectrum in VASP, 4 runs (100 atoms): 516 to 710 s each on 16 vCPUs (AMD EPYC)."]}